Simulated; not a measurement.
{"formula": "CuCo2F9", "space_group": "C2", "property": "infrared spectrum", "method": {"name": "r²SCAN+U (U = 2.3 eV on Co), from the harmonic vibrations at Γ and the Born charges, with those charges from Berry phases, and with the electronic permittivity in HSE06", "program": "dft", "known_error": "In our tests of r²SCAN on 200 measured infrared and Raman lines of 41 crystals, half of the frequencies were within 1.6% and nine in ten within 7%, soft ones worst, but no intensity was compared with a measurement; none of those tests was on a magnet."}, "notes": ["In our tests HSE06's electronic permittivity was 5% below the measured one in MnO, and 7 to 25% below PBEsol+U's in four oxides.", "By symmetry, the optical modes are 16A + 17B, seen in both Raman and infrared spectra.", "Only a few kinds of bond are examined in naming a mode's motion, so it may also stretch others.", "The lines are at their harmonic, transverse frequencies. Stability away from Γ wasn't calculated. Intensities are areas, averaged over directions and for a mole of the formula as it's written. A relative one has the largest as 100. Brackets give the direction of the field that is absorbed. Only the main shares of the kinetic energy are given.", "The remaining notes are on the crystal's structure and ground state.", "r²SCAN+U can choose the wrong magnetic order, or give one to a crystal that really has none.", "With a U, an order of the d orbitals can distort a crystal far more than it really does."], "caution": "Some of these results are doubtful; see the notes after them.", "structure": {"cell": {"a": 9.275, "b": 5.334, "c": 6.532, "beta": 90.34}, "sites": [["Cu", "2a", 0, 0, 0], ["Co", "4c", 0.1668, 0.5039, 0.3307], ["F", "2b", 0, 0.5164, 0.5], ["F", "4c", 0.0848, 0.2424, 0.1677], ["F", "4c", 0.0867, 0.743, 0.1614], ["F", "4c", 0.1623, 0.9957, 0.832], ["F", "4c", 0.2493, 0.2785, 0.508]], "relaxed_in": "r²SCAN+U (U = 2.3 eV on Co)", "starting_structure": "a calculated one, made by putting other elements into a structure from the Materials Project or the Crystallography Open Database and relaxing it with the learned potential PET-OMat"}, "values": {"infrared_active_lines": 33, "strongest_line_cm-1": 553, "its_intensity_km_per_mol": 1673, "total_intensity_km_per_mol": 6214, "highest_polar_longitudinal_frequency_cm-1": 706, "lines": [{"frequency_cm-1": 54, "symmetry": "B (⊥ b)", "relative_intensity": 0, "raman_active": true, "kinetic_energy": "F 100%"}, {"frequency_cm-1": 63, "symmetry": "A (∥ b)", "relative_intensity": 0, "raman_active": true, "kinetic_energy": "F 98%"}, {"frequency_cm-1": 68, "symmetry": "B (⊥ b)", "relative_intensity": 0, "raman_active": true, "kinetic_energy": "F 98%"}, {"frequency_cm-1": 76, "symmetry": "A (∥ b)", "relative_intensity": 0, "raman_active": true, "kinetic_energy": "F 100%"}, {"frequency_cm-1": 80, "symmetry": "B (⊥ b)", "relative_intensity": 0, "raman_active": true, "kinetic_energy": "F 98%"}, {"frequency_cm-1": 81, "symmetry": "A (∥ b)", "relative_intensity": 0, "raman_active": true, "kinetic_energy": "F 98%"}, {"frequency_cm-1": 173, "symmetry": "A (∥ b)", "relative_intensity": 0, "raman_active": true, "kinetic_energy": "F 99%"}, {"frequency_cm-1": 176, "symmetry": "B (⊥ b)", "relative_intensity": 0, "raman_active": true, "kinetic_energy": "F 99%"}, {"frequency_cm-1": 181, "symmetry": "A (∥ b)", "relative_intensity": 0, "raman_active": true, "kinetic_energy": "F 100%"}, {"frequency_cm-1": 219, "symmetry": "B (⊥ b)", "relative_intensity": 0, "raman_active": true, "kinetic_energy": "F 90%"}, {"frequency_cm-1": 224, "symmetry": "A (∥ b)", "relative_intensity": 0, "raman_active": true, "kinetic_energy": "F 97%"}, {"frequency_cm-1": 225, "symmetry": "B (⊥ b)", "relative_intensity": 19, "raman_active": true, "kinetic_energy": "F 71%, Co 21%"}, {"frequency_cm-1": 228, "symmetry": "A (∥ b)", "relative_intensity": 24, "raman_active": true, "kinetic_energy": "F 66%, Co 27%"}, {"frequency_cm-1": 236, "symmetry": "B (⊥ b)", "relative_intensity": 14, "raman_active": true, "kinetic_energy": "F 76%, Co 21%"}, {"frequency_cm-1": 236, "symmetry": "A (∥ b)", "relative_intensity": 0, "raman_active": true, "kinetic_energy": "F 92%"}, {"frequency_cm-1": 240, "symmetry": "B (⊥ b)", "relative_intensity": 13, "raman_active": true, "kinetic_energy": "F 77%, Co 17%"}, {"frequency_cm-1": 242, "symmetry": "A (∥ b)", "relative_intensity": 0, "raman_active": true, "kinetic_energy": "F 94%"}, {"frequency_cm-1": 244, "symmetry": "B (⊥ b)", "relative_intensity": 2, "raman_active": true, "kinetic_energy": "F 94%"}, {"frequency_cm-1": 299, "symmetry": "B (⊥ b)", "relative_intensity": 0, "raman_active": true, "kinetic_energy": "Co 75%, F 25%"}, {"frequency_cm-1": 300, "symmetry": "A (∥ b)", "relative_intensity": 0, "raman_active": true, "kinetic_energy": "Co 74%, F 22%"}, {"frequency_cm-1": 307, "symmetry": "B (⊥ b)", "relative_intensity": 0, "raman_active": true, "kinetic_energy": "Cu 56%, Co 26%, F 18%"}, {"frequency_cm-1": 311, "symmetry": "A (∥ b)", "relative_intensity": 0, "raman_active": true, "kinetic_energy": "Cu 52%, Co 35%"}, {"frequency_cm-1": 323, "symmetry": "A (∥ b)", "relative_intensity": 2, "raman_active": true, "kinetic_energy": "Co 79%, F 18%"}, {"frequency_cm-1": 324, "symmetry": "B (⊥ b)", "relative_intensity": 0, "raman_active": true, "kinetic_energy": "Cu 56%, Co 25%, F 19%"}, {"frequency_cm-1": 476, "symmetry": "A (∥ b)", "relative_intensity": 0, "raman_active": true, "kinetic_energy": "F 93%", "motion": "stretches Co–F"}, {"frequency_cm-1": 484, "symmetry": "B (⊥ b)", "relative_intensity": 2, "raman_active": true, "kinetic_energy": "F 91%", "motion": "stretches Co–F"}, {"frequency_cm-1": 515, "symmetry": "A (∥ b)", "relative_intensity": 0, "raman_active": true, "kinetic_energy": "F 87%", "motion": "stretches Co–F and Cu–F"}, {"frequency_cm-1": 521, "symmetry": "B (⊥ b)", "relative_intensity": 0, "raman_active": true, "kinetic_energy": "F 85%", "motion": "stretches Co–F"}, {"frequency_cm-1": 551, "symmetry": "B (⊥ b)", "relative_intensity": 90, "raman_active": true, "kinetic_energy": "F 84%", "motion": "stretches Co–F and Cu–F"}, {"frequency_cm-1": 551, "symmetry": "A (∥ b)", "relative_intensity": 95, "raman_active": true, "kinetic_energy": "F 85%", "motion": "stretches Co–F"}, {"frequency_cm-1": 553, "symmetry": "B (⊥ b)", "relative_intensity": 100, "raman_active": true, "kinetic_energy": "F 83%", "motion": "stretches Co–F"}, {"frequency_cm-1": 630, "symmetry": "A (∥ b)", "relative_intensity": 3, "raman_active": true, "kinetic_energy": "F 90%", "motion": "stretches Co–F and Cu–F"}, {"frequency_cm-1": 649, "symmetry": "B (⊥ b)", "relative_intensity": 3, "raman_active": true, "kinetic_energy": "F 93%", "motion": "stretches Co–F"}]}, "ground_state": {"method": "r²SCAN+U", "program": "dft", "energy_above_hull_meV_per_atom": 25, "magnetic_order": "antiferromagnetic"}, "notes_on_the_results": {"notes": ["The second strongest line, at 551 cm⁻¹, is 95% as strong as the strongest, so a small error could make them change places.", "The Born charges, as means over directions and each element's atoms, are 3.21 for Cu, 4.21 for Co and −1.29 for F. A line's dipole needn't follow from the mean Born charges, since their principal values run from −3.20 to −0.42 for F.", "The remaining notes are on the crystal's structure and ground state.", "The crystal's relaxation began in space group P-3m1 with 12 atoms in the primitive cell, and didn't keep that symmetry.", "The crystal has moments on Cu, which has no U, and in our tests on such compounds the gap in r²SCAN+U was typically a third of HSE06's."]}, "run_times": {"this_property": ["r²SCAN+U finite-difference Γ-point phonons with their ground state (24 atoms, 72 k-points, spin-polarised): 3.7 h on 16 vCPUs (AMD EPYC).", "r²SCAN+U single point with Berry-phase polarisation, 37 runs (24 atoms, 147 k-points, spin-polarised): 30 s to 2.5 min each on 16 vCPUs (AMD EPYC), summing to 67 min.", "HSE06 single point (24 atoms, 30 k-points, spin-polarised): 10 min on 16 vCPUs (AMD EPYC).", "HSE06 DFPT permittivity and Born charges with their ground state (24 atoms, 30 k-points, further k-points of its own for the field's response, spin-polarised): 9.0 min on 32 vCPUs (AMD EPYC).", "Together these used 85 vCPU-hours."]}}